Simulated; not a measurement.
{"formula": "TiRe", "space_group": "Pm-3m", "property": "dilute substitutional solute", "of": {"solute": "Cr"}, "method": {"name": "r²SCAN supercell, relaxed in a fixed cell and corrected for its strain", "program": "dft", "known_error": "In pure non-magnetic metals, plain r²SCAN missed 22 measured heats of solution by 0.13 eV on average and up to 0.5, 32 changes of volume by 0.6 Å³ and up to 3.8, with transition metals' the worst, and 18 bindings with a vacancy by 0.07 eV and up to 0.2, and all three heats at saturation were 0.3 to 0.7 eV too high; no compound was checked."}, "notes": ["One atom of Cr took the place of one of Re or Ti in a supercell of 54 atoms that repeats every 9.3 Å, and the atoms were relaxed in the fixed cell. Each of two unlike sites was calculated.", "The values leave out spin–orbit coupling.", "The remaining notes are on the crystal's structure and ground state.", "A real form can lie above another if it is made at high pressure or temperature. DFT can also misrank two forms, as r²SCAN puts rutile above anatase, and hcp Co above bcc."], "structure": {"cell": {"a": 3.104}, "sites": [["Ti", "1a", 0, 0, 0], ["Re", "1b", 0.5, 0.5, 0.5]], "relaxed_in": "r²SCAN", "starting_structure": "a measured one from the Crystallography Open Database"}, "values": {"replaces": "Re", "heat_of_solution_from_its_element_eV": 0.14, "chemical_potential_of_the_replaced_atom_for_that_heat_from_its_element_eV": -0.52, "heat_of_solution_at_saturation_eV": 0.14, "change_of_volume_Å3_per_solute_atom": 1.0, "solute_moment_μB": 2.8}, "ground_state": {"method": "r²SCAN", "program": "dft", "energy_above_hull_meV_per_atom": 49, "magnetic_order": "none"}, "notes_on_the_results": {"notes": ["Its heat of solution on Re is 0.14 eV, counted from antiferromagnetic bcc Cr (space group Im-3m). That is for the growth of the host that favours the solute most, with a chemical potential, counted from the element at 0 K, of −0.52 eV for Re, in equilibrium with solid Ti₃Re₄ (structure by analogy) and solid Ti₅Re₄ (structure by analogy). The heat would be 0.22 eV on Ti, in the growth that favours each. None of the compounds of Cr that were calculated would form first in that growth, so the heat at saturation is the same. The higher the heat at saturation, the less dissolves. r²SCAN puts the magnetic metal Cr too low in energy beside many of its compounds, so a heat that is counted from it may be some tenths of an eV too high, above all where the solute loses its moment.", "With the Cr on Re, relaxing moves the nearest atoms: 8 Ti by 0.02 Å outwards; 6 Re by 0.02 Å inwards. The Cr stays on the site, and as nearest neighbours has 8 Ti at 2.71 Å and 6 Re at 3.08 Å. By the cell's stress and the host's bulk modulus, each atom of Cr would swell the crystal by 1.0 Å³, or 7% of a mean atom's volume. The Cr has a moment of 2.83 μB. A real solute's may fluctuate or be screened, which this calculation can't show, and its size and heat depend on it. The cell has a net moment of 2.79 μB, along the solute's.", "On Ti the Cr would change the volume by −3.9 Å³, has next to no moment, and has 8 Re at 2.63 Å and 6 Ti at 3.11 Å.", "No site between the atoms was calculated. Each cell was relaxed again after the Cr had been pushed 0.3 Å off its place, so that no symmetry could hold it. That gained no more than 0.02 eV. A lower form may still have been missed. Zero-point motion and the entropy of vibrations are left out.", "The remaining notes are on the crystal's structure and ground state.", "The crystal lies 49 meV per atom above another structure of this formula, one built by analogy with a form of TiMo, in space group Imma."]}, "run_times": {"this_property": ["Choice of a supercell: 2 s on 16 vCPUs (AMD EPYC).", "r²SCAN single point, 3 runs (2 atoms, 6,912 k-points): 4 to 6 s each on 4 vCPUs, summing to 16 s.", "r²SCAN single point, 4 runs (54 atoms): from 28 s (3×3×3 k-mesh, spin-polarised) to 1.7 min (256 k-points, spin-polarised) on 16 vCPUs (Intel Xeon), summing to 3.4 min.", "r²SCAN relaxation in a fixed cell, 9 runs (54 atoms, 3×3×3 k-mesh): from 10 s (3 steps) to 5.3 min (spin-polarised, 5 steps) on 16 vCPUs (Intel Xeon), summing to 12 min.", "Together these used 4.2 vCPU-hours.", "Its runs, timed or not, include those on the perfect crystal, but not any shared ones behind its elements' energies and its competing phases."]}}